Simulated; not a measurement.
{"material": "amorphous Ga₀.₉In₀.₁O₁.₅ on Si", "family": "amorphous insulators on silicon, germanium and other cubic channels", "design": {"channel": "Si", "host": "Ga", "guest": "In", "share": 0.1, "nitrogen": 0}, "what": "one cell of amorphous Ga₀.₉In₀.₁O₁.₅", "formula": "Ga45In5O75", "method": "Quenched from the melt with the learned potential PET-MAD, which also gave the vibrations, and relaxed with its cell in r²SCAN (our DFT code). The gap with vibrations is from one snapshot, so its difference from the gap at rest is noisy. A gap is at Γ. It passes over one filled level for every 20 anions, and up to as many empty ones that are spread over fewer than ten atoms. The optical permittivity is from r²SCAN in VASP.", "check_against_measurements": {"summary": "This method failed its check, against internal photoemission from one group on 12 channels and photoemission from seven groups on silicon. Between channels, a change in the insulator's conduction edge over the channel's valence edge was 0.68 eV off (root mean square), where 0.5 was allowed and predicting no change gives 0.70. A change of insulator was 0.69 eV off for electrons, against 0.64, and 0.87 for holes, against 0.92. Without silica, both were about twice as far off as predicting no change. Against internal photoemission, the conduction edges of insulators other than silica lay 0.5 eV too low on silicon, on average, and 0.5 eV too high on germanium. Barriers for holes were 0.7 eV too high on average, and Al₂O₃'s and HfO₂'s on silicon 0.9 to 2.3 eV too high. Nine of the alloy channels weren't compared, SiGe among them. The channel's gap, which the barrier for electrons subtracts, is unchecked, as are the density, the permittivity and the bonds.", "properties": {}}, "caveats": ["By our own rule, a cell is partly crystallised if its cations' strongest Bragg peak is over half a perfect crystal's. Glassy ones have 0.15 to 0.4 of it, and some lie between.", "The hybrid's gaps of these glasses can miss those of real films by about 2 eV either way. Silica's is 9.9 eV against a measured 8.9 (Afanas'ev and Stesmans, 2000)."], "quench_ps": 14.7, "partly_crystallised": false, "density_g_cm3": 5.307, "optical_permittivity_zz": 3.562, "gap_ev": {"r2scan": 2.574, "hse06": 3.702, "dielectric_dependent_pbe0": 4.742, "dielectric_dependent_pbe0_with_vibrations": 4.167}, "cations": {"Ga": {"anions_around": 4.533, "median_bond_angstrom": 1.88}, "In": {"anions_around": 5.6, "median_bond_angstrom": 2.15}}, "largest_force_left_ev_angstrom": 0.058, "structure_from_learned_potential": {"lattice_angstrom": [[11.579, 0.0, 0.0], [0.0, 11.579, 0.0], [0.0, 0.0, 11.579]], "sites_fractional": [["O", 0.1797, 0.5791, 0.1691], ["O", 0.5321, 0.418, 0.3387], ["O", 0.3128, 0.1543, 0.1051], ["O", 0.3074, 0.9002, 0.7107], ["Ga", 0.9732, 0.236, 0.2114], ["O", 0.5056, 0.9745, 0.2476], ["Ga", 0.9187, 0.7299, 0.0718], ["O", 0.6573, 0.2799, 0.8891], ["Ga", 0.3747, 0.0515, 0.7558], ["O", 0.2668, 0.1409, 0.6616], ["O", 0.0848, 0.7354, 0.0421], ["O", 0.8692, 0.0306, 0.8426], ["Ga", 0.4011, 0.7743, 0.7246], ["O", 0.7437, 0.6466, 0.6766], ["Ga", 0.4001, 0.5522, 0.522], ["O", 0.9374, 0.3684, 0.5739], ["Ga", 0.5362, 0.3222, 0.4667], ["Ga", 0.0579, 0.3807, 0.4717], ["Ga", 0.7914, 0.3031, 0.5546], ["Ga", 0.4361, 0.6728, 0.0264], ["Ga", 0.8679, 0.6003, 0.7645], ["In", 0.27, 0.321, 0.6256], ["Ga", 0.9143, 0.1245, 0.9591], ["Ga", 0.2198, 0.5038, 0.3041], ["O", 0.1612, 0.7918, 0.3123], ["Ga", 0.1537, 0.1368, 0.8021], ["Ga", 0.0862, 0.6821, 0.8919], ["O", 0.7568, 0.6908, 0.0485], ["Ga", 0.1797, 0.412, 0.8667], ["O", 0.351, 0.7437, 0.1526], ["O", 0.6462, 0.1908, 0.1644], ["Ga", 0.6284, 0.9114, 0.746], ["O", 0.2803, 0.0526, 0.3446], ["O", 0.1709, 0.6753, 0.7644], ["In", 0.7732, 0.7414, 0.3319], ["O", 0.9211, 0.6988, 0.8803], ["Ga", 0.6775, 0.8241, 0.0078], ["Ga", 0.1616, 0.0132, 0.2446], ["O", 0.4022, 0.8363, 0.4204], ["O", 0.5563, 0.2304, 0.6188], ["O", 0.0773, 0.4504, 0.3357], ["O", 0.2362, 0.3118, 0.9719], ["Ga", 0.7677, 0.5493, 0.1269], ["Ga", 0.5716, 0.564, 0.3014], ["O", 0.0561, 0.059, 0.7039], ["O", 0.4063, 0.396, 0.5378], ["O", 0.772, 0.0092, 0.2999], ["O", 0.124, 0.1694, 0.2201], ["O", 0.0873, 0.5179, 0.9355], ["O", 0.5489, 0.4691, 0.7485], ["O", 0.7166, 0.7937, 0.4918], ["Ga", 0.4812, 0.8195, 0.2136], ["Ga", 0.6346, 0.5431, 0.6231], ["O", 0.9146, 0.2722, 0.9045], ["O", 0.5485, 0.615, 0.5025], ["O", 0.7169, 0.188, 0.4676], ["O", 0.279, 0.0798, 0.8842], ["O", 0.8981, 0.1216, 0.1181], ["O", 0.914, 0.248, 0.3515], ["In", 0.3345, 0.2207, 0.2735], ["O", 0.7314, 0.4139, 0.0524], ["Ga", 0.2666, 0.7564, 0.4276], ["Ga", 0.0949, 0.9379, 0.9916], ["Ga", 0.6446, 0.0423, 0.2007], ["O", 0.4407, 0.6967, 0.861], ["Ga", 0.6199, 0.289, 0.0524], ["O", 0.5435, 0.8047, 0.6584], ["O", 0.5328, 0.799, 0.0591], ["Ga", 0.8746, 0.962, 0.1737], ["O", 0.0095, 0.9802, 0.2912], ["O", 0.9281, 0.066, 0.5194], ["O", 0.8888, 0.8018, 0.2135], ["O", 0.2978, 0.4343, 0.7686], ["O", 0.1053, 0.2963, 0.7676], ["O", 0.1711, 0.729, 0.5481], ["O", 0.0767, 0.8657, 0.8526], ["In", 0.1289, 0.8636, 0.6765], ["O", 0.5777, 0.7357, 0.3107], ["Ga", 0.7893, 0.3659, 0.9111], ["Ga", 0.1926, 0.7477, 0.1608], ["Ga", 0.8791, 0.0508, 0.6765], ["Ga", 0.4081, 0.5442, 0.8049], ["O", 0.3721, 0.6275, 0.6592], ["O", 0.5177, 0.0077, 0.7956], ["O", 0.6762, 0.4105, 0.5436], ["Ga", 0.4313, 0.0148, 0.3911], ["Ga", 0.3671, 0.2103, 0.9617], ["O", 0.0401, 0.3355, 0.1053], ["Ga", 0.5529, 0.3018, 0.7645], ["O", 0.4262, 0.2278, 0.8165], ["O", 0.3129, 0.5996, 0.395], ["Ga", 0.0627, 0.4938, 0.0983], ["O", 0.7334, 0.5697, 0.2786], ["O", 0.914, 0.8654, 0.682], ["O", 0.4607, 0.1868, 0.3947], ["Ga", 0.8498, 0.7535, 0.5828], ["Ga", 0.0329, 0.8579, 0.3942], ["O", 0.9626, 0.6308, 0.6418], ["Ga", 0.9465, 0.3161, 0.7378], ["O", 0.1647, 0.259, 0.4792], ["O", 0.7205, 0.9484, 0.0958], ["Ga", 0.555, 0.8002, 0.4943], ["O", 0.0793, 0.1056, 0.9642], ["O", 0.9262, 0.5695, 0.1153], ["In", 0.1128, 0.1011, 0.5309], ["O", 0.7237, 0.8438, 0.8571], ["Ga", 0.1209, 0.6046, 0.6292], ["O", 0.4679, 0.3196, 0.0425], ["O", 0.543, 0.9815, 0.4971], ["O", 0.7214, 0.0048, 0.6542], ["Ga", 0.4025, 0.4483, 0.1071], ["O", 0.1861, 0.9211, 0.1177], ["O", 0.8526, 0.4471, 0.7917], ["Ga", 0.842, 0.1127, 0.3962], ["Ga", 0.1591, 0.2148, 0.0696], ["O", 0.1581, 0.4647, 0.5735], ["O", 0.5099, 0.562, 0.1456], ["O", 0.3075, 0.3924, 0.2251], ["Ga", 0.6257, 0.0958, 0.5677], ["O", 0.8313, 0.2159, 0.688], ["O", 0.9344, 0.9004, 0.0215], ["O", 0.3621, 0.5348, 0.9766], ["O", 0.1289, 0.9301, 0.5024], ["O", 0.9271, 0.755, 0.4411], ["Ga", 0.8934, 0.8688, 0.848]]}, "structure_after_r2scan": {"lattice_angstrom": [[11.78, -0.25, -0.188], [-0.25, 11.304, -0.394], [-0.188, -0.394, 11.563]], "sites_fractional": [["O", 0.1672, 0.5737, 0.171], ["O", 0.542, 0.3893, 0.3274], ["O", 0.3287, 0.1684, 0.1047], ["O", 0.2934, 0.9027, 0.6883], ["Ga", 0.9919, 0.2556, 0.2385], ["O", 0.4948, 0.9629, 0.2416], ["Ga", 0.9113, 0.7275, 0.0596], ["O", 0.6591, 0.2933, 0.8804], ["Ga", 0.3711, 0.0539, 0.7502], ["O", 0.3146, 0.1387, 0.6302], ["O", 0.0721, 0.7248, 0.0387], ["O", 0.8734, 0.036, 0.8438], ["Ga", 0.4045, 0.8008, 0.7191], ["O", 0.7721, 0.6419, 0.6423], ["Ga", 0.3906, 0.5452, 0.5023], ["O", 0.9411, 0.3985, 0.5847], ["Ga", 0.5389, 0.3127, 0.4725], ["Ga", 0.0578, 0.3694, 0.4861], ["Ga", 0.8088, 0.3045, 0.545], ["Ga", 0.3968, 0.7035, 0.995], ["Ga", 0.8788, 0.6031, 0.7524], ["In", 0.2733, 0.3172, 0.627], ["Ga", 0.9251, 0.1379, 0.9703], ["Ga", 0.1996, 0.4928, 0.2994], ["O", 0.1373, 0.7752, 0.3134], ["Ga", 0.1339, 0.1488, 0.821], ["Ga", 0.0846, 0.6738, 0.8785], ["O", 0.7457, 0.6811, 0.0476], ["Ga", 0.2241, 0.4593, 0.8872], ["O", 0.3276, 0.7636, 0.1284], ["O", 0.5992, 0.1758, 0.1405], ["Ga", 0.6202, 0.9106, 0.7456], ["O", 0.2662, 0.0343, 0.3671], ["O", 0.2229, 0.615, 0.8138], ["In", 0.7593, 0.7723, 0.3241], ["O", 0.9022, 0.708, 0.8845], ["Ga", 0.6624, 0.8063, 0.005], ["Ga", 0.1552, 0.0292, 0.2516], ["O", 0.3855, 0.8253, 0.4044], ["O", 0.5602, 0.2308, 0.618], ["O", 0.0704, 0.4144, 0.3392], ["O", 0.2418, 0.3252, 0.9748], ["Ga", 0.7652, 0.5506, 0.1362], ["Ga", 0.5723, 0.5525, 0.3214], ["O", 0.068, 0.0546, 0.6968], ["O", 0.409, 0.3899, 0.5286], ["O", 0.763, 0.0043, 0.29], ["O", 0.1311, 0.1829, 0.2295], ["O", 0.0777, 0.5065, 0.9281], ["O", 0.5625, 0.4813, 0.7314], ["O", 0.7082, 0.8255, 0.4923], ["Ga", 0.4639, 0.7897, 0.2206], ["Ga", 0.645, 0.5416, 0.6035], ["O", 0.918, 0.2811, 0.9058], ["O", 0.5469, 0.5944, 0.4835], ["O", 0.7266, 0.1737, 0.47], ["O", 0.2716, 0.0945, 0.8669], ["O", 0.8978, 0.1349, 0.1269], ["O", 0.9179, 0.2398, 0.3744], ["In", 0.4484, 0.2493, 0.226], ["O", 0.7387, 0.403, 0.0626], ["Ga", 0.2413, 0.7629, 0.4381], ["Ga", 0.0918, 0.9377, 0.9889], ["Ga", 0.6315, 0.0289, 0.1932], ["O", 0.4432, 0.7055, 0.8444], ["Ga", 0.6162, 0.2901, 0.0363], ["O", 0.5422, 0.7933, 0.6417], ["O", 0.5262, 0.7753, 0.0653], ["Ga", 0.8692, 0.972, 0.1645], ["O", 0.0024, 0.9942, 0.2985], ["O", 0.9015, 0.007, 0.52], ["O", 0.8843, 0.8096, 0.2076], ["O", 0.3389, 0.4159, 0.7796], ["O", 0.1155, 0.3005, 0.7667], ["O", 0.1693, 0.7202, 0.5693], ["O", 0.1119, 0.8425, 0.8567], ["In", 0.1083, 0.8652, 0.6776], ["O", 0.5793, 0.7594, 0.3243], ["Ga", 0.7974, 0.3741, 0.9137], ["Ga", 0.176, 0.7479, 0.1613], ["Ga", 0.8864, 0.0505, 0.6773], ["Ga", 0.4233, 0.5544, 0.7666], ["O", 0.3654, 0.6297, 0.6402], ["O", 0.4831, 0.9543, 0.7999], ["O", 0.6854, 0.4018, 0.5294], ["Ga", 0.4214, 0.0144, 0.3808], ["Ga", 0.3591, 0.218, 0.9562], ["O", 0.0485, 0.34, 0.1153], ["Ga", 0.55, 0.3097, 0.761], ["O", 0.4543, 0.2075, 0.8331], ["O", 0.2895, 0.596, 0.396], ["Ga", 0.0488, 0.4961, 0.0821], ["O", 0.7226, 0.5817, 0.2831], ["O", 0.9102, 0.8595, 0.6956], ["O", 0.4741, 0.1769, 0.3825], ["Ga", 0.8326, 0.7839, 0.5706], ["Ga", 0.0125, 0.8562, 0.3787], ["O", 0.0266, 0.6323, 0.7191], ["Ga", 0.9617, 0.3308, 0.7445], ["O", 0.1451, 0.2425, 0.5044], ["O", 0.7132, 0.9469, 0.0824], ["Ga", 0.5469, 0.818, 0.4813], ["O", 0.0778, 0.101, 0.963], ["O", 0.9173, 0.569, 0.1128], ["In", 0.1729, 0.074, 0.5272], ["O", 0.7052, 0.8365, 0.8553], ["Ga", 0.1721, 0.5967, 0.6582], ["O", 0.4755, 0.3495, 0.0592], ["O", 0.5269, 0.9854, 0.4989], ["O", 0.7099, 0.017, 0.6755], ["Ga", 0.3895, 0.4765, 0.1189], ["O", 0.167, 0.9248, 0.1267], ["O", 0.8496, 0.4515, 0.7914], ["Ga", 0.8517, 0.0924, 0.4044], ["Ga", 0.1981, 0.2694, 0.1181], ["O", 0.1781, 0.4599, 0.5724], ["O", 0.4693, 0.5903, 0.2085], ["O", 0.2969, 0.3869, 0.2154], ["Ga", 0.6325, 0.0941, 0.5663], ["O", 0.8602, 0.2158, 0.6722], ["O", 0.9315, 0.9032, 0.0159], ["O", 0.3469, 0.5461, 0.9882], ["O", 0.1176, 0.9053, 0.499], ["O", 0.9101, 0.7509, 0.4364], ["Ga", 0.8657, 0.8709, 0.8558]]}, "run_times": ["r²SCAN and HSE06 on the channel's crystal in our DFT code (8 atoms): 26 s on 16 vCPUs (Intel Xeon).", "melt, quench and vibrations of the glass with PET-MAD, 6 runs (125 atoms): 2,489 to 2,679 s each on 4 vCPUs (AMD EPYC).", "r²SCAN relaxation of the glass in our DFT code, 6 runs (125 atoms): 216 to 1,384 s each on 16 vCPUs (AMD EPYC, Intel Xeon).", "levels of the glass in our DFT code, once with HSE06 and twice with dielectric-dependent PBE0, 6 runs (125 atoms): 397 to 1,315 s each on 16 vCPUs (AMD EPYC, Intel Xeon).", "melt and quench of the insulator on the channel with PET-MAD, 10 runs (239 atoms): 764 to 2,021 s each on 16 vCPUs (AMD EPYC, Intel Xeon).", "r²SCAN relaxation of the stack in our DFT code, 10 runs (239 atoms): 159 to 320 s each on 16 vCPUs (AMD EPYC, Intel Xeon)."]}